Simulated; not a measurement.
{"formula": "LaFeO2(O2)", "space_group": "P-1", "property": "magnetic ground state among collinear orders", "method": {"name": "r²SCAN+U (U = 2.5 eV on Fe)", "program": "dft", "known_error": "On oxides and halides with a U in our tests, it told rightly whether a magnet has a net moment or is an antiferromagnet in 158 of 184, missed measured ordered moments by 0.3 μB on average, and gave an order to 10 of 11 that really have none. Its competing phases and elements may have used one too. Put on one zero, their energies agreed within 0.13 meV per atom in nine of ten, but about one magnetic run in fifty ended in another state."}, "notes": ["The moments are spins alone, and a site's is that within a sphere whose radius is about 0.4 of its atom's shortest bond.", "A label such as O2 counts that element's sites, in the structure's order.", "In our tests on oxides, the gap in r²SCAN with a U missed measured ones by 0.5 eV on average, and was about as often too wide as too narrow."], "caution": "Some of these results are doubtful; see the notes after them.", "values": {"magnetic_order": "antiferromagnetic", "kind_of_order_is_decided_in_this_method": true, "net_moment_μB_per_formula_unit": 0.0, "site_moments_μB": {"Fe": [2.52, -2.52], "O2": [0.04, -0.04]}, "list_of_orders": [{"order": "the ground state's order (spins opposed in none of the Fe–Fe pairs at 3.88 Å, none at 4.01 Å and all at 5.81 Å)", "energy_meV_per_magnetic_atom": -0.7}, {"order": "spins opposed in none of the Fe–Fe pairs at 3.88 Å, none at 4.01 Å and half at 5.81 Å", "energy_meV_per_magnetic_atom": -0.4}, {"order": "parallel spins", "energy_meV_per_magnetic_atom": 0}, {"order": "spins opposed in all of the Fe–Fe pairs at 3.88 Å, none at 4.01 Å and all at 5.81 Å", "energy_meV_per_magnetic_atom": 0.7}]}, "structure": {"cell": {"a": 3.875, "b": 4.012, "c": 5.809, "alpha": 73.46, "beta": 76.09, "gamma": 65.32}, "sites": [["La", "1a", 0, 0, 0], ["Fe", "1h", 0.5, 0.5, 0.5], ["O", "2i", 0.0115, 0.1627, 0.5276], ["O", "2i", 0.3793, 0.3915, 0.8301]], "relaxed_in": "r²SCAN+U (U = 2.5 eV on Fe)", "starting_structure": "a calculated one from the Alexandria database"}, "ground_state": {"method": "r²SCAN+U", "program": "dft", "energy_above_hull_meV_per_atom": 234}, "notes_on_the_results": {"notes": ["By their coarse meshes of k-points, the list's energies can be several meV off.", "Started from a learned potential's guess instead, DFT relaxes the crystal into another form, with space group C2/m and 12.84 Å³ per atom, which is 32 meV per atom lower, and which the energy above the hull doesn't count. That form is antiferromagnetic, with moments of up to 3.78 μB within atomic spheres.", "Spins are parallel out to 4.26 Å, and opposed in all of the Fe–Fe pairs at 5.81 Å and in all at 6.05 Å. The spins form alternating (001) layers, 5.5 Å apart.", "This is the lowest state found from 15 collinear starts. The list's distances and energies, per Fe, are from rougher runs with fewer k-points, on the structure relaxed from parallel spins. With the full k-points, and relaxed only where that promised a gain, this state lies 0.7 meV per Fe below parallel spins. Relaxing this order promised next to no gain, so its structure is the one to which the parallel start relaxed. The list leaves out further states, from +0.7 up.", "The electrons with a U may settle in several states, and this is the lowest that a search found in this cell. A run that starts from free atoms' orbitals, with high parallel spins, ends instead in another insulating state with moments of 3.8 μB. Before DFT's relaxation, which may have begun from a structure that a learned potential had relaxed, that lies 68 meV per atom above the lowest state that a search of the orbitals finds."]}}